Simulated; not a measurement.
{"formula": "LiAl(PO4)(OH)", "space_group": "P-1", "property": "relaxed structure and ground state", "method": {"name": "revPBE", "program": "dft", "in_general": "The crystal is relaxed with density functional theory in a plane-wave PAW code, using revPBE, a GGA functional, with spin. DFT starts from a learned potential's guess (PET-MAD or PET-OMat) where that lies near the starting structure, and from the starting structure too where the guess goes far. A few collinear magnetic orders are tried wherever a moment survives, and the relaxation keeps the starting symmetry unless such an order lowers it. All this is at 0 K, for perfectly ordered crystals, without zero-point energy, spin–orbit coupling, a Hubbard U or long-range dispersion forces."}, "structure": {"cell": {"a": 5.13, "b": 5.3, "c": 7.195, "alpha": 106.61, "beta": 109.09, "gamma": 98.02}, "sites": [["Li", "2i", 0.2528, 0.6082, 0.1841], ["Al", "1a", 0, 0, 0], ["Al", "1b", 0, 0, 0.5], ["H", "2i", 0.3342, 0.068, 0.3424], ["P", "2i", 0.3261, 0.6451, 0.766], ["O", "2i", 0.1267, 0.6791, 0.8917], ["O", "2i", 0.136, 0.9561, 0.2734], ["O", "2i", 0.2666, 0.7992, 0.6093], ["O", "2i", 0.2966, 0.3373, 0.6573], ["O", "2i", 0.3556, 0.2444, 0.0787]], "relaxed_in": "revPBE", "starting_structure": "a measured one from the Crystallography Open Database", "before_relaxation": {"space_group": "P-1", "cell": {"a": 5.032, "b": 5.188, "c": 7.019, "alpha": 106.62, "beta": 109.27, "gamma": 97.9}, "sites": [["Li", "2i", 0.2506, 0.6102, 0.1899], ["Al", "1a", 0, 0, 0], ["Al", "1b", 0, 0, 0.5], ["H", "2i", 0.312, 0.054, 0.348], ["P", "2i", 0.3261, 0.6418, 0.7665], ["O", "2i", 0.1221, 0.6753, 0.8897], ["O", "2i", 0.1361, 0.9581, 0.2735], ["O", "2i", 0.2627, 0.7903, 0.6035], ["O", "2i", 0.3018, 0.3326, 0.6592], ["O", "2i", 0.3562, 0.24, 0.0743]]}}, "values": {"volume_Å3_per_atom": 9.51, "density_g_per_cm3": 2.83, "formation_energy_eV_per_atom": -2.181, "band_gap_eV": 5.68, "least_direct_gap_eV": 5.71, "magnetic_order": "none"}, "measured": ["Measured at an unlisted temperature: a = 5.032 Å, b = 5.188 Å, c = 7.019 Å, α = 106.62°, β = 109.27° and γ = 97.90° (Groat et al., American Mineralogist 75, 992, 1990; COD 9001290). The relaxed volume is 6.8% larger. In the measured cell, the relaxed fractional coordinates put every atom but H within 0.05 Å of its measured place, and every H within 0.15 Å. A measured place of H is often rough, above all where it was found with X-rays, which hardly see H and put it too near the atom that it is bonded to."], "notes_on_the_results": {"notes": ["Relaxed LiAl(PO₄)(OH): space group P-1, 18 atoms in the primitive cell, 9.51 Å³ per atom, 2.83 g/cm³", "Neighbours: Li has 5 O at 2.01 to 2.15 Å. Al1 and Al2 have 6 O at 1.89 to 1.95 Å [AlO₆ octahedron, angles 86 to 94°]. H has 1 O at 0.98 Å, and faces 1 O at 1.95 Å (O–H···O 160°). P has 4 O (1 at 1.55, 2 at 1.56 and 1 at 1.57 Å). O1 has 1 P at 1.57 Å, 1 Al at 1.95 Å and 2 Li at 2.10 and 2.15 Å. O2 has 1 H at 0.98 Å, 2 Al at 1.94 and 1.95 Å and 1 Li at 2.01 Å. O3 has 1 P at 1.55 Å and 1 Al at 1.95 Å (P–O–Al 140°). O4 and O5 have 1 P at 1.56 Å, 1 Al at 1.89 to 1.94 Å and 1 Li at 2.07 to 2.15 Å. The shortest Li–Li distance is 2.83 Å, Li–Al 2.99 Å and Al–Al 3.60 Å.", "DFT ends in this structure both from the starting structure and from a learned potential's guess.", "Formation energy: −2.181 eV per atom, from bcc Li (space group Im-3m), fcc Al (space group Fm-3m), H₂ molecules, black P (space group Cmce; measured enthalpies usually start from red P or else from white P, which lies higher) and O₂ molecules.", "Magnetism: no moments survive from a start with parallel spins.", "Band gap (revPBE): 5.68 eV, indirect, from the zone-boundary point k = (0.5, 0, −0.5) to Γ. The least direct gap is 5.71 eV, at Γ. Here k is in the reciprocal axes of the conventional cell."]}, "run_times": {"this_calculation": ["revPBE single point, 2 runs (18 atoms, 72 k-points, spin-polarised): 8 to 9 s each on 4 vCPUs (AMD EPYC).", "revPBE single point (18 atoms, 270 k-points): 11 s on 16 vCPUs (Intel Xeon).", "revPBE relaxation, 2 runs (18 atoms): 7 s (45 k-points, 7 steps) and 35 s (72 k-points, 8 steps) on 16 vCPUs.", "revPBE single point with band energies (18 atoms, 60 k-points, bands at 185 k-points): 10 s on 16 vCPUs (AMD EPYC).", "revPBE single point with band energies (18 atoms, 60 k-points, bands at 30 k-points): 6 s on 4 vCPUs (AMD EPYC).", "Together these used 18 vCPU-minutes."]}}